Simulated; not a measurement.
{"formula": "MgIn2S4", "space_group": "Imma", "property": "the gap in a hybrid whose share of exact exchange follows the crystal's screening", "method": {"name": "a dielectric-dependent hybrid, starting from the crystal as relaxed in r²SCAN", "program": "dft", "run_in": "DD-r²SCANH with spin–orbit coupling", "in_general": "DD-r²SCANH is r²SCAN with a share 1/ε∞ of exact exchange at every range. Elements beyond Ni bring spin–orbit coupling, except beside some lanthanides. Zero-point motion, narrowing wide gaps by up to 1 eV, is omitted. Allowing for both, over 39 solids (Riemelmoser et al., 2026, Nat. Commun. 17, 8323) its mean error was 0.1 eV for gaps under 4.5 eV and 0.4 above. HSE06 rivals it only below 2 eV. The DFT code gives the permittivity and the levels, and our own scripts find the band edges among them.", "caveats": ["This hybrid has no fitted number, but its authors chose r²SCAN as its base by agreement with measured band gaps, and this crystal may have been among those compared.", "The real crystal is a cubic spinel that is mostly inverse, with Mg and In mixed on the octahedral sites. This is an ordered model of the wholly inverse one, in Imma, whose a and b axes lie at 45° to the cube's."]}, "notes": ["The DFT code calculated the crystal as relaxed in r²SCAN, with no atom moved, in the dielectric-dependent hybrid DD-r²SCANH, which here is r²SCAN with 16.1% exact exchange at every range."], "structure": {"cell": {"a": 7.662, "b": 7.579, "c": 10.729}, "sites": [["Mg", "4a", 0, 0, 0], ["In", "4c", 0.25, 0.25, 0.25], ["In", "4e", 0, 0.25, 0.6152], ["S", "8h", 0, 0.0121, 0.2417], ["S", "8i", 0.2283, 0.25, 0.0083]], "relaxed_in": "r²SCAN", "starting_structure": "a guess, made by putting its elements into the structure of NiFe2O4 from the Materials Project"}, "values": {"band_gap_by_DD-r²SCANH_in_eV": 2.44, "excess_of_the_least_direct_gap_over_the_band_gap_by_DD-r²SCANH_in_eV": 0, "electronic_permittivity_by_r²SCAN": 6.21}, "notes_on_the_results": {"notes": ["That share is the inverse of the electronic permittivity, which by perturbation theory in r²SCAN is 6.21, the mean of the principal values 6.14, 6.23 and 6.26.", "Band gap in DD-r²SCANH, with spin–orbit coupling: 2.44 eV, direct, at Γ. Without the coupling the band gap is the same. The change that the coupling makes was found on a coarser k-mesh."]}, "run_times": {"this_calculation": ["r²SCAN DFPT permittivity and Born charges with their ground state (14 atoms, 48 k-points, further k-points of its own for the field's response): 48 s on 16 vCPUs (AMD EPYC).", "r²SCAN-based global hybrid single point with band energies, 2 runs (14 atoms): 73 s (16 k-points, bands at 6 k-points) and 94 s (3×3×3 k-mesh, bands at 8 k-points) on 16 vCPUs (AMD EPYC).", "r²SCAN+SOC single point with band energies (14 atoms, 3×3×3 k-mesh, with a search for the band edges over many further k-points): 9 s on 16 vCPUs (AMD EPYC).", "r²SCAN-based global hybrid+SOC single point (14 atoms, 16 k-points): 4.3 min on 16 vCPUs (Intel Xeon).", "Together these used 2.1 vCPU-hours."]}}